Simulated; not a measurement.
{"formula": "Cu2CdGeSe4", "space_group": "Pmn2_1", "property": "point defect", "of": {"defect": "Li on Cd's site"}, "method": {"name": "r²SCAN supercell at one k-point, searched from several starting structures in PBEsol, corrected for its size, and set against HSE06's band edges", "program": "VASP 6.6.1, with our DFT code for the band edges and the permittivity, and pydefect 0.10.1 for the correction", "known_error": "Twenty-four acceptors' levels were 0.26 eV from measured ones on average, and mostly too deep; formation energies were 0.5 eV off for Schottky and Frenkel pairs, nearly all in halides, and a like calculation of neutral oxygen vacancies was 0.8 eV off."}, "notes": ["Charges from +1 to −1 were calculated, in a supercell of 48 atoms whose images lie 9.6 Å apart. There, at one mean-value k-point, away from Γ, VASP relaxed eight defect structures with PBEsol, and then, with r²SCAN, the best at each charge that the defect held. A relaxation stops, often at its first step in the second functional, once it is predicted to gain under 4 meV more in the first or 8 meV in the second, and that gain is counted. One that runs out of steps may have up to 50 meV left. The size correction (after Kumagai and Oba) uses a static permittivity of 12.0 to 12.6 by axis, from our DFT code's perturbation theory with r²SCAN. That functional gives this crystal a direct gap of only 0.21 eV, so the permittivity is a rough one, from a coarse k-mesh that avoids the points of high symmetry.", "Only the nearest neighbours are listed, so longer bonds may be left out.", "The remaining notes are on the crystal's structure and ground state.", "r²SCAN puts Cu's and Ag's filled d levels too high, so such a compound's gap is typically 0.6 to 1.1 eV too narrow, and can close."], "caution": "Some of these results are doubtful; see the notes after them.", "values": {"host_band_gap_eV": 0.94, "stable_charges": [0, -1], "transition_levels": [{"charges": "0/-1", "above_valence_band_eV": 0.05, "below_conduction_band_eV": 0.89, "kind": "shallow acceptor"}], "formation_energy_with_fermi_level_at_valence_band_top_eV": {"0": 0.63, "-1": 0.68}, "formation_energy_with_fermi_level_in_mid_gap_eV": 0.22, "growth_for_these_energies": {"favours_the_defect": "most", "chemical_potentials_from_elements_at_0_K_eV": {"Li": -2.09, "Cd": -1.05}, "in_equilibrium_with": ["the phases into which the crystal would decompose, in its place", "elemental Ge", "solid CdSe from the Materials Project", "solid GeSe₂ from the Materials Project", "solid Li₂CdGeSe₄ from OQMD"]}}, "structure": {"cell": {"a": 8.102, "b": 6.891, "c": 6.62}, "sites": [["Cu", "4b", 0.2486, 0.1723, 0], ["Cd", "2a", 0, 0.3446, 0.4961], ["Ge", "2a", 0, 0.6745, 0.995], ["Se", "2a", 0, 0.3389, 0.8984], ["Se", "2a", 0, 0.7048, 0.3575], ["Se", "4b", 0.2336, 0.8463, 0.8627]], "relaxed_in": "r²SCAN", "starting_structure": "a calculated one from the Open Quantum Materials Database"}, "ground_state": {"method": "r²SCAN", "program": "our DFT code", "energy_above_hull_meV_per_atom": 6, "magnetic_order": "none"}, "notes_on_the_results": {"notes": ["Aligned by the mean electrostatic potential, HSE06's valence-band top lies 0.55 eV below r²SCAN's, and its conduction-band bottom 0.17 eV above r²SCAN's, whose gap is 0.21 eV with the supercell's settings. Unless it is said below, a deep level stays put while those edges move, so its depth changes by that edge's shift.", "The level (0/−1) is shallow: no deeper state of its hole was found by a search that began in PBEsol, and a hydrogen-like model with a calculated band mass of 0.56 free-electron masses binds it by roughly 0.05 eV.", "At a charge of −1, it has 4 Se at 2.55 to 2.61 Å, where Cd had 4 Se at 2.65 to 2.68 Å.", "These energies put the crystal 6 meV per atom above its competing phases of other formulas, which is within the functional's error, so it is taken as level with them, which narrows the chemical potentials' range or fixes them.", "With the Fermi level less than 0.25 eV below the conduction-band bottom its energy is below zero, so it would form until it had pushed the Fermi level back.", "Another form of this crystal is 3 meV per atom lower, so this one may be unstable to a distortion that this supercell can't hold."]}, "run_times": {"this_property": ["Our DFT code, r²SCAN single point (16 atoms, 36 k-points): 26 s on 4 vCPUs (AMD EPYC).", "Our DFT code, HSE06 single point, 2 runs (16 atoms, 54 k-points): 4.3 to 4.7 min each on 16 vCPUs (AMD EPYC).", "Our DFT code, HSE06 single point with band energies (16 atoms, 54 k-points, bands at 4 k-points): 7.3 min on 16 vCPUs (AMD EPYC).", "Our DFT code, r²SCAN single point with band energies (16 atoms, 54 k-points, bands at 4 k-points): 33 s on 4 vCPUs (AMD EPYC).", "Our DFT code, r²SCAN DFPT permittivity and Born charges with their ground state (16 atoms, 36 k-points): 11 min on 16 vCPUs (AMD EPYC).", "Our DFT code, r²SCAN DFPT Γ-point phonons with their ground state (16 atoms, 36 k-points): 98 min on 16 vCPUs (AMD EPYC).", "pydefect, finite-size charge corrections, 7 runs: 2 to 3 s each on 4 vCPUs, summing to 16 s.", "Its runs, timed or not, include those on the perfect crystal, and any on an element, but not those behind its hull of competing phases."]}}